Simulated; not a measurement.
{"formula": "La4Ni3FeO12", "space_group": "P-1", "property": "orbital make-up of the electronic states", "method": {"name": "r²SCAN+U (U = 2.4 eV on Ni and 2.5 eV on Fe), with Löwdin's projections of the states", "program": "our DFT code", "known_error": "In our tests on eleven compounds of Cr to Ni, VASP's U, which acts on other orbitals than our DFT code's, gave the d states 1 to 9 points more of the valence edge, in one made the lowest empty state another band's, and moved the d states' centre up by up to 0.4 eV and the anion's p down by up to 0.6 in the five where those were compared, while another choice of orbitals often changes a share by 10 to 60% of itself."}, "notes": ["Our DFT code projects the states on free atoms' orbitals, made orthogonal by Löwdin's method, and our own script averages over energy, so counts and shares are approximate.", "A shell's centre is the mean energy of the middle 80% of its filled states, over all its element's atoms, and its marks are the means around their 10% and 90% points. Its count includes its share of the bonds, so a formally empty shell has one too.", "What a shell has below the lowest energy that is counted, as in the 2s bands of N, O and F, is left out, so its count can be short.", "Energies are from the Fermi level, and states are counted down to −12 eV. A shell may have gaps between its marks, so its centre is a mean and needn't be a level. Weight in a distant band can pull a mark far out, and the centre too.", "The U lowers the filled states of the shell that it acts on and raises the empty ones, so these figures depend on its size.", "Densities of states are of both spins, and are converged to about 5%, except beside narrow peaks and in dips. Those at the Fermi level are averaged over about 0.1 eV, so beside a steep edge they take in its tail.", "The rest of the states lies in shells that aren't named, such as most elements' outer s, or in no orbital, as between the atoms. Most metals' empty p shells aren't projected on, so their neighbours' counts and shares take in part of that weight.", "The d shell of La is wide enough to take in part of the neighbours' states, so its weight in the filled states and at the Fermi level can be too high.", "The f shell of La is empty in the free atom, so its count is mixed in from other states, and its weight in the filled states and at the Fermi level depends much on the projection.", "The remaining notes are on the crystal's structure and ground state.", "r²SCAN+U can choose the wrong magnetic order, or give one to a crystal that really has none."], "caution": "The crystal's structure or ground state is in some doubt; see the notes after the results.", "structure": {"cell": {"a": 5.428, "b": 5.506, "c": 7.743, "alpha": 90, "beta": 88.83, "gamma": 90}, "sites": [["La", "2i", 0.002, 0.4994, 0.2453], ["La", "2i", 0.4982, 1, 0.7546], ["Ni", "1a", 0, 0, 0], ["Ni", "1b", 0, 0, 0.5], ["Ni", "1e", 0.5, 0.5, 0], ["Fe", "1h", 0.5, 0.5, 0.5], ["O", "2i", 0.0005, 0.9423, 0.7527], ["O", "2i", 0.2223, 0.717, 0.4733], ["O", "2i", 0.2211, 0.2767, 0.9717], ["O", "2i", 0.2776, 0.7795, 0.0277], ["O", "2i", 0.282, 0.223, 0.5278], ["O", "2i", 0.4988, 0.554, 0.7493]], "relaxed_in": "r²SCAN+U (U = 2.4 eV on Ni and 2.5 eV on Fe)", "starting_structure": "a calculated one from the Materials Project"}, "values": {"filled_shells": {"La 5d": {"electrons_per_atom": 1.1, "centre_eV": -3.43, "lower_mark_eV": -5.6, "upper_mark_eV": -1.6}, "La 4f": {"electrons_per_atom": 0.2, "centre_eV": -2.55, "lower_mark_eV": -5.0, "upper_mark_eV": -1.4}, "Ni 3d": {"electrons_per_atom": 8.1, "centre_eV": -3.79, "lower_mark_eV": -5.9, "upper_mark_eV": -1.5}, "Fe 3d": {"electrons_per_atom": 5.6, "centre_eV": -6.39, "lower_mark_eV": -7.6, "upper_mark_eV": -2.7}, "O 2p": {"electrons_per_atom": 4.9, "centre_eV": -3.07, "lower_mark_eV": -5.7, "upper_mark_eV": -1.3}}, "states_at_the_fermi_level_per_eV_per_atom": 0.12, "mean_states_per_eV_per_atom_in_ranges_from_the_fermi_level": {"−1.5 to 0 eV": 0.42, "−0.3 to 0 eV": 0.14, "0 to 0.3 eV": 0.11, "0 to 1.5 eV": 0.1}, "shares_at_the_fermi_level_percent": {"O 2p": 67, "Ni 3d": 20, "Fe 3d": 7, "La 5d": 1, "La 4f": 1, "the rest": 5}, "states_at_the_fermi_level_per_eV_per_atom_of_its_element": {"La 5d": 0.005, "La 4f": 0.005, "Ni 3d": 0.16, "Fe 3d": 0.17, "O 2p": 0.13}}, "ground_state": {"method": "r²SCAN+U", "program": "our DFT code", "energy_above_hull_meV_per_atom": 2, "magnetic_order": "ferromagnetic"}, "notes_on_the_results": {"notes": ["Within 1.5 eV of the Fermi level the density of states, per eV and atom and averaged over about 0.1 eV, is highest (1.38) at −1.45 eV. It stays above half of that from −2.83 to −1.12 eV, which reaches beyond those 1.5 eV. Within 1.5 eV of the Fermi level it is lowest (0.018) at the upper end of that range.", "The remaining notes are on the crystal's structure and ground state.", "The electrons with a U may settle in several states, and this is the lowest that a search found in this cell.", "The crystal comes out as a metal with its U, which suits insulators: a U favours moments, and an order of charges or orbitals that would open a gap can be missed."]}, "run_times": {"this_property": ["Our DFT code, r²SCAN+U single point with density of states (20 atoms, 245 k-points, 1,296-point k-mesh for the density of states, spin-polarised): 4.5 min on 16 vCPUs (AMD EPYC)."]}}